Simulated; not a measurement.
{"formula": "NiCrSe4", "space_group": "P2/m", "property": "magnetic ground state among collinear orders", "method": {"name": "r²SCAN+rVV10", "program": "dft", "known_error": "On metals of V to Ni other than oxides and halides in our tests, it told rightly whether a magnet has a net moment or is an antiferromagnet in 82 of 96, made strong magnets' net moments 14% too large on average, and gave moments to 13 of 22 that have no magnetic order. Its competing phases and elements may have used any of our builds. Put on one zero, their energies agreed within 0.13 meV per atom in nine of ten, but about one magnetic run in fifty ended in another state."}, "notes": ["The moments are spins alone, and a site's is that within a sphere whose radius is about 0.4 of its atom's shortest bond.", "A label such as Se1 counts that element's sites, in the structure's order.", "Plain r²SCAN's moments in the antiferromagnetic metals that we tested were about right where the measured ones are large, but 1 to 2 μB too high where those are about 2 μB or less. Plain r²SCAN also gives moments, small or large, to many metals that have no magnetic order.", "Without a U, r²SCAN+rVV10 can turn an insulating sulfide or selenide with moments into a metal, as r²SCAN did GaV₄S₈ in our tests, though most such metals had no gap in HSE06 either."], "caution": "Some of these results are doubtful; see the notes after them.", "values": {"magnetic_order": "antiferromagnetic", "kind_of_order_is_decided_in_this_method": false, "net_moment_μB_per_formula_unit": 0.0, "site_moments_μB": {"Cr": [2.7, -2.7], "Se1": [0.1, -0.1], "Se2": [0.05, -0.05]}, "list_of_orders": [{"order": "parallel spins", "energy_meV_per_magnetic_atom": 0}, {"order": "spins opposed in none of the Cr–Cr pairs at 3.58 Å, none at 5.32 Å and all at 6.11 Å", "energy_meV_per_magnetic_atom": 0.4}, {"order": "the ground state's order (spins opposed in none of the Cr–Cr pairs at 3.58 Å, all at 5.32 Å and all at 6.11 Å)", "energy_meV_per_magnetic_atom": 0.7}, {"order": "spins opposed in none of the Cr–Cr pairs at 3.58 Å, all at 5.32 Å and none at 6.11 Å", "energy_meV_per_magnetic_atom": 11.1}, {"order": "spins opposed in all of the Cr–Cr pairs at 3.58 Å, none at 5.32 Å and none at 6.11 Å", "energy_meV_per_magnetic_atom": 33}]}, "structure": {"cell": {"a": 5.289, "b": 3.586, "c": 6.116, "beta": 89.73}, "sites": [["Ni", "1a", 0, 0, 0], ["Cr", "1f", 0, 0.5, 0.5], ["Se", "2m", 0.26, 0, 0.3282], ["Se", "2n", 0.2362, 0.5, 0.848]], "relaxed_in": "r²SCAN+rVV10", "starting_structure": "a calculated one from the Alexandria database"}, "ground_state": {"method": "r²SCAN+rVV10", "program": "dft", "energy_above_hull_meV_per_atom": 42}, "notes_on_the_results": {"notes": ["By their coarse meshes of k-points, the list's energies can be several meV off.", "The magnetic order is undecided, since the lowest states are too close to rank with confidence. One of them has a net moment of 2.6 μB per formula unit, and the values are for another. Spins are parallel out to 3.59 Å, and opposed in all of the Cr–Cr pairs at 5.29 Å and in all at 6.12 Å. The spins form alternating (101) layers, 4.0 Å apart.", "This is the lowest state found from 13 collinear starts. The list's distances and energies, per Cr, are from rougher runs with fewer k-points, on the structure relaxed from parallel spins. With the two compared states relaxed and with the full k-points, this state lies 0.9 meV per Cr below parallel spins. The list leaves out further states, from +15.6 up."]}}